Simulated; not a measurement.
{"formula": "MgFeO3", "space_group": "R-3", "property": "altermagnetism and spin splitting", "method": {"name": "r²SCAN+U (U = 2.5 eV on Fe)", "program": "dft", "known_error": "Its classing of a given order agreed with a second analysis for all 137 antiferromagnets in our tests, so it is as sure as the calculated order and structure."}, "notes": ["The remaining notes are on the crystal's structure and ground state.", "In our tests on oxides, the gap in r²SCAN with a U missed measured ones by 0.5 eV on average, and was about as often too wide as too narrow.", "r²SCAN+U can choose the wrong magnetic order, or give one to a crystal that really has none."], "caution": "The crystal's structure or ground state is in some doubt; see the notes after the results.", "values": {"is_altermagnet": false, "largest_spin_moment_within_a_sphere_μB": 3.89}, "structure": {"cell": {"a": 5.021, "c": 13.714}, "sites": [["Mg", "6c", 0, 0, 0.142], ["Fe", "6c", 0, 0, 0.3482], ["O", "18f", 0.0202, 0.3753, 0.921]], "relaxed_in": "r²SCAN+U (U = 2.5 eV on Fe)", "starting_structure": "a calculated one from the Open Quantum Materials Database"}, "ground_state": {"method": "r²SCAN+U", "program": "dft", "energy_above_hull_meV_per_atom": 105, "magnetic_order": "antiferromagnetic"}, "notes_on_the_results": {"notes": ["In the calculated order, spins are parallel out to 2.93 Å, and opposed in half of the Fe–Fe pairs at 4.16 Å and in none at 5.02 Å. The real crystal's pattern can be another.", "It isn't an altermagnet, since a translation takes one spin's atoms to the other's, which makes the two spins' bands the same at every k-point. None of the orders that were searched is one.", "The remaining notes are on the crystal's structure and ground state.", "Another structure of this formula, one from the Materials Project in space group P-1, lies 10 meV per atom below the crystal.", "In its magnetic order, a distortion shifts atoms by up to 0.07 Å, which is averaged out in the structure that is given."]}}